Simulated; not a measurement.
{"formula": "GaTa4Te6Se2", "space_group": "Imm2", "property": "refractive index and optical absorption", "method": {"name": "r²SCAN+rVV10 by independent particles, moved to HSE06's gap, without excitons, local fields, phonons or spin–orbit coupling", "program": "dft", "known_error": "We have no test on magnets, and in our tests on 54 other crystals with direct gaps over 1.2 eV, it missed the refractive index measured below the gap by 3% on average."}, "notes": ["Spin–orbit coupling, which is left out, may change the gap and this spectrum.", "The onsets share the error of HSE06's gap. We have no test on such magnets, and in our tests on 44 magnetic insulators of 3d metals HSE06 missed the measured gap by 0.7 eV on average.", "Coordinates of k are in the reciprocal axes of the conventional cell.", "The remaining notes are on the crystal's structure and ground state.", "r²SCAN+rVV10 can choose the wrong magnetic order, or give one to a crystal that really has none."], "caution": "Some of these results are doubtful; see the notes after them.", "values": {"refractive_index_at_long_wavelengths": 3.78, "electronic_permittivity": 14.3, "refractive_index_at_589_nm": 3.37, "refractive_index_at_589_nm_by_polarisation": {"along a": 3.49, "along b": 3.0, "along c": 3.6}, "birefringence_at_long_wavelengths": 0.164, "birefringence_at_589_nm": 0.602, "abbe_number": null, "onset_of_direct_absorption_at_1_per_μm_eV": 1.04, "onset_above_band_gap_eV": 0.45, "onset_of_direct_absorption_at_10_per_μm_eV": 1.18, "direct_absorption_at_589_nm_per_μm": 22, "efficiency_of_an_ideal_solar_cell_0.5_μm_thick_by_direct_absorption_percent": 15.6}, "structure": {"cell": {"a": 7.722, "b": 7.903, "c": 10.95}, "sites": [["Ga", "2a", 0, 0, 0], ["Ta", "4c", 0.1861, 0, 0.4151], ["Ta", "4d", 0, 0.2105, 0.6064], ["Te", "4c", 0.2664, 0, 0.1462], ["Te", "4c", 0.2688, 0, 0.6584], ["Te", "4d", 0, 0.2794, 0.8752], ["Se", "4d", 0, 0.2629, 0.3806]], "relaxed_in": "r²SCAN+rVV10", "starting_structure": "a calculated one from the Materials Project"}, "ground_state": {"method": "r²SCAN+rVV10", "program": "dft", "energy_above_hull_meV_per_atom": 0, "magnetic_order": "ferromagnetic", "kind_of_order_is_decided_in_this_method": false}, "notes_on_the_results": {"notes": ["Every transition is moved up by 0.41 eV, which makes the least direct gap 0.62 eV, as in HSE06. The band gap in HSE06 is 0.59 eV, and without phonons nothing is absorbed between the two.", "The transition across r²SCAN+rVV10's least direct gap, at the zone-boundary point k = (0, 0, 1), is weak: its Kane energy 2|p|²/m is 0.05 eV, as a mean over polarisations (0.00 along a, 0.15 along b and 0.00 along c). The first transition at that point whose mean Kane energy is 1 eV or more lies 1.16 eV higher.", "Direct absorption that is under 1 per μm, but can still matter in a thick piece, begins at the least direct gap of 0.62 eV.", "Some polarisation reaches 1 per μm at 0.63 eV, and at 1.06 eV all of them do, a spread of 0.42 eV. By axis, it is first reached at 1.06 eV along a, 0.63 eV along b and 1.03 eV along c. In between, the strongest absorption falls back to 1.2 per μm, at 1.00 eV.", "Up to 8 eV, the mean ε₂, smoothed by 0.1 eV, has peaks of 11 at 1.8 eV, 13 at 4.7 eV and 14 at 5.7 eV.", "Light of 589 nm lies above the direct gap, so the index there is the real part of a complex one, which we haven't tested and which can change fast with the wavelength. The mean index doesn't rise from 656 nm to 486, where it is 3.36 and 3.32, so it has no Abbe number.", "Sunlight (AM1.5G) offers 62.9 mA/cm² above the band gap of 0.59 eV, of which a film 500 nm thick on a mirror, with no reflection at its front, absorbs 53.7. With only the radiative loss of a perfect absorber with that gap, a film's efficiency would be 15.6%. That is as uncertain as the absorption near the edge.", "The shift exceeds the gap that it corrects, so the strength of the absorption near the edge is uncertain. Where that absorption is strong, the index is uncertain too, even at long wavelengths. In a magnet one shift for all transitions is crude, and those within an ion's own shell, which colour many such crystals, are missing. If p, d or f levels of Te form a band edge, spin–orbit coupling mixes them, which can brighten a weak or forbidden transition, though not one that parity forbids, and can shrink the spread between polarisations.", "HSE06 can hold up moments and open a false gap in a compound of a 4d or 5d metal that is really a metal, as many ruthenates and molybdates are.", "The remaining notes are on the crystal's structure and ground state.", "The magnetic order is undecided, since the lowest states are too close to rank with confidence.", "The gap depends on the order: in r²SCAN+rVV10 and on the same k-points, another state, with opposed spins and no net moment, has a gap that is 0.10 eV wider.", "In r²SCAN+rVV10, a gap as narrow as this crystal's is often half the real one, or less."]}, "run_times": {"this_property": ["HSE06 single point with band energies, 2 runs (13 atoms, 3×3×3 k-mesh, spin-polarised): 80 s (bands at 7 k-points) and 81 s (bands at 4 k-points) on 16 vCPUs (AMD EPYC).", "PBEsol+U single point, 2 runs (13 atoms, 2×2×2 k-mesh, spin-polarised): 22 to 93 s each on 4 vCPUs (AMD EPYC).", "HSE06 single point (13 atoms, 3×3×3 k-mesh, spin-polarised): 59 s on 16 vCPUs (AMD EPYC).", "r²SCAN+rVV10 single point with independent-particle optics (13 atoms, 128 k-points, 178 bands, k·p interpolation between the k-points, spin-polarised): 84 s on 16 vCPUs (AMD EPYC).", "r²SCAN+rVV10 single point with independent-particle optics (13 atoms, 128 k-points, 1 k-point for the optics, 37 empty bands, spin-polarised): 53 s on 16 vCPUs (AMD EPYC).", "Together these used 1.7 vCPU-hours."]}}